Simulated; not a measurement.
{"formula": "Ag2TeO3", "space_group": "P2_1/c", "property": "Bader charges", "method": {"name": "r²SCAN, with Bader's analysis of the density", "program": "our DFT code", "known_error": "In our tests on over 100 crystals, our DFT code's and VASP's mean charges of an element differed by 0.01 e in the median, and by about 0.3 e at most, in perchlorates, where our DFT code's match a calculation with all the electrons."}, "notes": ["A Bader charge is not an oxidation state: in a salt it's usually smaller, and in an alloy it also counts how the atoms share the space.", "Our own script averages the atoms' charges, and gives any maximum of the density on a bond between two like atoms of a non-metal or metalloid to those atoms.", "The values leave out spin–orbit coupling.", "The remaining notes are on the crystal's structure and ground state.", "r²SCAN puts Cu's and Ag's filled d levels too high, so such a compound's gap is typically 0.8 to 1.5 eV too narrow, and can close."], "values": {"mean_charges_e": {"Ag": 0.65, "Te": 2.26, "O": -1.19}, "mean_basin_volumes_Å3": {"Ag": 18.4, "Te": 16.7, "O": 12.7}}, "structure": {"cell": {"a": 4.912, "b": 10.467, "c": 7.149, "beta": 93.43}, "sites": [["Ag", "4e", 0.2635, 0.0737, 0.3861], ["Ag", "4e", 0.2625, 0.7521, 0.8867], ["Te", "4e", 0.2427, 0.0978, 0.8642], ["O", "4e", 0.1409, 0.611, 0.6277], ["O", "4e", 0.2424, 0.531, 0.1799], ["O", "4e", 0.2753, 0.2377, 0.6997]], "relaxed_in": "r²SCAN", "starting_structure": "a measured one from the Crystallography Open Database"}, "ground_state": {"method": "r²SCAN", "program": "our DFT code", "energy_above_hull_meV_per_atom": 32, "magnetic_order": "none"}, "run_times": {"this_property": ["Our DFT code, r²SCAN single point with Bader charges (24 atoms, 120 k-points): 20 s on 16 vCPUs (AMD EPYC)."]}}